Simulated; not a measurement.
{"formula": "CsSO3Cl", "space_group": "P2_1/c", "property": "refractive index and optical absorption", "method": {"name": "r²SCAN by independent particles, moved to HSE06's gap, without excitons, local fields, phonons or spin–orbit coupling", "program": "dft", "known_error": "In our tests on 54 crystals with direct gaps over 1.2 eV, it missed the refractive index measured below the gap by 3% on average, while Abbe numbers were about a quarter too high, and absorption near the edge was often only half the measured."}, "notes": ["The onsets share the error of HSE06's gap. In our tests on 19 crystals other than halides to which it gave over 6 eV, HSE06 missed the measured gap, mostly an edge of absorption, by 0.65 eV on average, and was usually too narrow.", "The remaining notes are on the crystal's structure and ground state.", "The gap in r²SCAN is typically 20 to 30% too narrow, by our tests."], "structure": {"cell": {"a": 8.191, "b": 8.209, "c": 8.159, "beta": 112.58}, "sites": [["Cs", "4e", 0.2365, 0.0883, 0.2218], ["S", "4e", 0.2085, 0.5578, 0.211], ["Cl", "4e", 0.4011, 0.6985, 0.4165], ["O", "4e", 0.0887, 0.6808, 0.105], ["O", "4e", 0.1387, 0.0462, 0.8123], ["O", "4e", 0.3151, 0.0255, 0.6313]], "relaxed_in": "r²SCAN", "starting_structure": "a guess, made by putting other elements into another crystal's structure, and relaxing or resizing it with learned potentials"}, "values": {"refractive_index_at_long_wavelengths": 1.62, "electronic_permittivity": 2.63, "refractive_index_at_589_nm": 1.64, "refractive_index_at_589_nm_by_polarisation": {"at 31° from a": 1.6, "along b": 1.63, "at 54° from c": 1.68}, "birefringence_at_long_wavelengths": 0.071, "birefringence_at_589_nm": 0.079, "abbe_number": 55, "onset_of_direct_absorption_at_1_per_μm_eV": 6.34, "onset_above_band_gap_eV": 0.11, "onset_of_direct_absorption_at_10_per_μm_eV": 6.93, "direct_absorption_at_589_nm_per_μm": 0, "efficiency_of_an_ideal_solar_cell_0.5_μm_thick_by_direct_absorption_percent": 0.0}, "ground_state": {"method": "r²SCAN", "program": "dft", "energy_above_hull_meV_per_atom": 0, "magnetic_order": "none"}, "notes_on_the_results": {"notes": ["Every transition is moved up by 1.23 eV, which makes the least direct gap 6.24 eV, as in HSE06. That is also its band gap, to within 0.02 eV.", "The transition across r²SCAN's least direct gap, at Γ, is weak: its Kane energy 2|p|²/m is 0.05 eV, as a mean over polarisations. That is summed over the 3 transitions within about 0.03 eV of the lowest. The first transition at that point whose mean Kane energy is 1 eV or more lies 1.15 eV higher.", "The polarisations' onsets lie close together: their spread, from where one reaches 1 per μm to where all do, is 0.03 eV.", "Up to 13 eV, the mean ε₂, smoothed by 0.1 eV, has 5 peaks, of which the lowest in energy and the most prominent are 0.45 at 7.0 eV, 4.6 at 7.6 eV, 3.2 at 8.1 eV and 3.7 at 11.4 eV."]}, "run_times": {"this_property": ["HSE06 single point with band energies (24 atoms, 12 k-points, bands at 7 k-points): 15 s on 16 vCPUs (AMD EPYC).", "r²SCAN single point with independent-particle optics (24 atoms, 36 k-points, 176 bands, k·p interpolation between the k-points): 2.8 min on 4 vCPUs (Intel Xeon).", "r²SCAN single point with independent-particle optics (24 atoms, 36 k-points, 1 k-point for the optics, 56 empty bands): 39 s on 4 vCPUs (Intel Xeon).", "Together these used 18 vCPU-minutes."]}}